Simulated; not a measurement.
{"formula": "C24H24Cl2N8O4Pt", "space_group": "P-1", "property": "orbital make-up of the electronic states", "method": {"name": "r²SCAN+rVV10, with Löwdin's projections of the states", "program": "our DFT code", "known_error": "In our tests on 61 crystals, our DFT code and VASP agreed within 0.05 eV on a centre and 1 point on a share nine times in ten, but another choice of orbitals often changes a share by 10 to 60% of itself, and typically moves a centre by 0.1 eV, or by 0.3 for an early metal's d and 0.7 for a metal's p."}, "notes": ["Our DFT code projects the states on free atoms' orbitals, made orthogonal by Löwdin's method, and our own script averages over energy, so counts and shares are approximate.", "A shell's centre is the mean energy of the middle 80% of its filled states, over all its element's atoms, and its marks are the means around their 10% and 90% points. Its count includes its share of the bonds, so a formally empty shell has one too.", "Energies are from the valence-band top, and states are counted down to −12 eV. A shell may have gaps between its marks, so its centre is a mean and needn't be a level. Weight in a distant band can pull a mark far out, and the centre too.", "The shares of the highest filled and the lowest empty state are means over any states that are degenerate with them. Those within 0.3 eV can differ, since a flatter band nearby can outweigh that state.", "The rest of the states lies in shells that aren't named, such as most elements' outer s, or in no orbital, as between the atoms. Most metals' empty p shells aren't projected on, so their neighbours' counts and shares take in part of that weight.", "These states are calculated without spin–orbit coupling, which would split Pt 5d.", "The remaining notes are on the crystal's structure and ground state.", "In a crystal of molecules, the gap in r²SCAN+rVV10 was typically 35 to 45% narrower than by G₀W₀ in our tests.", "With spin–orbit coupling a gap in r²SCAN+rVV10 is usually too narrow, so it needn't be nearer the real one than the gap without."], "caution": "Some of these results are doubtful; see the notes after them.", "structure": {"cell": {"a": 8.042, "b": 8.489, "c": 9.964, "alpha": 85.53, "beta": 88.82, "gamma": 71.65}, "sites": [["Pt", "1a", 0, 0, 0], ["C", "2i", 0.0234, 0.4777, 0.2075], ["C", "2i", 0.0905, 0.1901, 0.5485], ["C", "2i", 0.0721, 0.8201, 0.4092], ["C", "2i", 0.0887, 0.88, 0.2781], ["C", "2i", 0.1267, 0.6575, 0.9238], ["C", "2i", 0.1286, 0.5212, 0.8556], ["C", "2i", 0.1701, 0.2129, 0.1236], ["C", "2i", 0.1763, 0.3454, 0.1942], ["C", "2i", 0.2016, 0.0896, 0.7708], ["C", "2i", 0.2282, 0.1446, 0.6399], ["C", "2i", 0.2256, 0.7654, 0.5034], ["C", "2i", 0.3374, 0.3425, 0.2682], ["O", "2i", 0.2007, 0.7571, 0.6263], ["O", "2i", 0.3189, 0.4005, 0.3801], ["N", "2i", 0.0188, 0.2107, 0.0697], ["N", "2i", 0.0449, 0.0773, 0.81], ["N", "2i", 0.3849, 0.7301, 0.4478], ["N", "2i", 0.4917, 0.2735, 0.2111], ["H", "2i", 0.0267, 0.577, 0.2682], ["H", "2i", 0.1059, 0.237, 0.4464], ["H", "2i", 0.2115, 0.8903, 0.238], ["H", "2i", 0.2425, 0.6666, 0.9728], ["H", "2i", 0.2501, 0.4192, 0.8509], ["H", "2i", 0.2834, 0.1036, 0.1125], ["H", "2i", 0.3045, 0.0574, 0.8462], ["H", "2i", 0.3561, 0.1529, 0.6121], ["H", "2i", 0.4022, 0.719, 0.3474], ["H", "2i", 0.3975, 0.7296, 0.7384], ["H", "2i", 0.4917, 0.6761, 0.5094], ["H", "2i", 0.5004, 0.2456, 0.1126], ["Cl", "2i", 0.4601, 0.7892, 0.1031]], "relaxed_in": "r²SCAN+rVV10", "starting_structure": "a measured one from the Crystallography Open Database"}, "values": {"filled_shells": {"Pt 5d": {"electrons_per_atom": 8.5, "centre_eV": -1.78, "lower_mark_eV": -6.3, "upper_mark_eV": -0.4}, "C 2p": {"electrons_per_atom": 2.6, "centre_eV": -5.39, "lower_mark_eV": -10.0, "upper_mark_eV": -1.7}, "O 2p": {"electrons_per_atom": 4.7, "centre_eV": -2.88, "lower_mark_eV": -6.5, "upper_mark_eV": -0.7}, "N 2p": {"electrons_per_atom": 3.7, "centre_eV": -5.48, "lower_mark_eV": -9.6, "upper_mark_eV": -1.1}, "H 1s": {"electrons_per_atom": 0.6, "centre_eV": -6.54, "lower_mark_eV": -10.1, "upper_mark_eV": -3.7}, "Cl 3p": {"electrons_per_atom": 5.7, "centre_eV": -0.64, "lower_mark_eV": -1.2, "upper_mark_eV": -0.3}}, "shares_within_0.3_eV_of_the_valence_band_top_percent": {"Cl 3p": 44, "Pt 5d": 40, "N 2p": 3, "C 2p": 2, "O 2p": 1, "H 1s": 1, "the rest": 9}, "shares_within_0.3_eV_of_the_conduction_band_bottom_percent": {"C 2p": 71, "N 2p": 21, "O 2p": 3, "Pt 5d": 1, "the rest": 4}, "shares_of_the_highest_filled_state_percent": {"Cl 3p": 47, "Pt 5d": 38, "N 2p": 3, "C 2p": 3, "H 1s": 1, "O 2p": 1, "the rest": 9}, "shares_of_the_lowest_empty_state_percent": {"C 2p": 72, "N 2p": 21, "O 2p": 2, "the rest": 4}}, "ground_state": {"method": "r²SCAN+rVV10", "program": "our DFT code", "energy_above_hull_meV_per_atom": 191, "magnetic_order": "none"}, "notes_on_the_results": {"notes": ["What a shell has below the lowest energy that is counted, as in the 2s bands of N, O and F, is left out, so its count can be short. That limit may run through a band here, so the marks and centres of H 1s may depend on it."]}, "run_times": {"this_property": ["Our DFT code, r²SCAN+rVV10 single point with density of states (63 atoms, 36 k-points, 336-point k-mesh for the density of states): 4.6 min on 16 vCPUs (Intel Xeon)."]}}